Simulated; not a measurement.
{"formula": "Ba2CrTiSe6", "space_group": "P-3m1", "property": "altermagnetism and spin splitting", "method": {"name": "r²SCAN+rVV10", "program": "dft", "known_error": "Its classing of a given order agreed with a second analysis for all 137 antiferromagnets in our tests, so it is as sure as the calculated order and structure."}, "notes": ["These values belong to the calculated collinear order, which may well not be the real one, and another order would have others.", "The remaining notes are on the crystal's structure and ground state.", "Without a U, r²SCAN+rVV10 can turn an insulating sulfide or selenide with moments into a metal, as r²SCAN did GaV₄S₈ in our tests, though most such metals had no gap in HSE06 either.", "r²SCAN+rVV10 can give a metal moments that are too large, or that the real one lacks, and can choose the wrong order."], "caution": "The crystal's structure or ground state is in some doubt; see the notes after the results.", "values": {"is_altermagnet": false, "largest_spin_moment_within_a_sphere_μB": 2.72}, "structure": {"cell": {"a": 6.967, "c": 6.005}, "sites": [["Ba", "2d", "1/3", "2/3", 0.245], ["Cr", "1a", 0, 0, 0], ["Ti", "1b", 0, 0, 0.5], ["Se", "6i", 0.1688, 0.8312, 0.7539]], "relaxed_in": "r²SCAN+rVV10", "starting_structure": "a calculated one, made by putting other elements into a structure from the Materials Project or the Crystallography Open Database and relaxing it with the learned potential PET-OMat"}, "ground_state": {"method": "r²SCAN+rVV10", "program": "dft", "energy_above_hull_meV_per_atom": 41, "magnetic_order": "antiferromagnetic"}, "notes_on_the_results": {"notes": ["In the calculated order, spins are opposed in all of the Cr–Cr pairs at 6.01 Å and in 2/3 at 6.97 Å. The real crystal's pattern can be another.", "It isn't an altermagnet, since a translation takes one spin's atoms to the other's, which makes the two spins' bands the same at every k-point. None of the orders that were searched is one.", "The remaining notes are on the crystal's structure and ground state.", "A non-collinear magnetic order, of which none was calculated, is likely to be lower."]}}